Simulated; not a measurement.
{"formula": "TaNbSi", "space_group": "Fmmm", "property": "Bader charges", "method": {"name": "r²SCAN, with Bader's analysis of the density", "program": "our DFT code", "known_error": "In our tests on over 100 crystals, our DFT code's and VASP's mean charges of an element differed by 0.01 e in the median, and by about 0.3 e at most, in perchlorates, where our DFT code's match a calculation with all the electrons."}, "notes": ["A Bader charge is not an oxidation state: in a salt it's usually smaller, and in an alloy it also counts how the atoms share the space.", "Our own script averages the atoms' charges, and gives any maximum of the density on a bond between two like atoms of a non-metal or metalloid to those atoms.", "Electrons between the atoms, as in an electride, count as an atom's unless the density has a maximum there.", "The values leave out spin–orbit coupling."], "structure": {"cell": {"a": 5.073, "b": 8.746, "c": 8.736}, "sites": [["Ta", "8h", 0, 0.1637, 0], ["Nb", "8i", 0, 0, 0.3363], ["Si", "8f", 0.25, 0.25, 0.25]], "relaxed_in": "r²SCAN", "starting_structure": "a calculated one from the Alexandria database"}, "values": {"mean_charges_e": {"Ta": 0.6, "Nb": 0.73, "Si": -1.33}, "mean_basin_volumes_Å3": {"Ta": 16.6, "Nb": 15.5, "Si": 16.3}}, "ground_state": {"method": "r²SCAN", "program": "our DFT code", "energy_above_hull_meV_per_atom": 30, "magnetic_order": "none"}, "run_times": {"this_property": ["Our DFT code, r²SCAN single point with Bader charges (6 atoms, 10×10×10 k-mesh): 20 s on 4 vCPUs (AMD EPYC)."]}}